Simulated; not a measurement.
{"formula": "Zr2NiPd3Al2", "space_group": "P3m1", "property": "relaxed structure and formation energy", "method": {"name": "r²SCAN", "program": "dft", "known_error": "On alloys and other crystals with few anions or none in our tests, it missed measured formation enthalpies by 0.05 eV per atom and volumes by 1.5% on average. Its competing phases and elements may have used any of our builds. Put on one zero, their energies agreed within 0.13 meV per atom in nine of ten, but about one magnetic run in fifty ended in another state."}, "notes": ["A learned potential took the relaxation's first steps, and DFT finished it. No distortion of lower symmetry was looked for, except any that an order of spins or orbitals brings, so the crystal may be unstable against one.", "The hull is built from a list of measured and predicted phases of these elements, in the same method. Most of those were relaxed by a learned potential and then loosely by DFT, which in a few left the potential's cell as it was.", "In our tests the cohesive energies of 22 transition metals missed by 0.4 eV per atom on average, and a compound carries its elements' errors in proportion.", "The states at the Fermi level are averaged over about 0.1 eV.", "A label such as Zr1 counts that element's sites, in the structure's order.", "Our list of phases has no other structure of this formula, so none was compared."], "structure": {"cell": {"a": 4.231, "c": 8.494}, "sites": [["Zr", "1a", 0, 0, 0], ["Zr", "1b", "1/3", "2/3", 0.4836], ["Ni", "1a", 0, 0, 0.3245], ["Pd", "1a", 0, 0, 0.6503], ["Pd", "1b", "1/3", "2/3", 0.16], ["Pd", "1b", "1/3", "2/3", 0.8274], ["Al", "1c", "2/3", "1/3", 0.2552], ["Al", "1c", "2/3", "1/3", 0.7395]], "relaxed_in": "r²SCAN", "before_relaxation": {"source": "a calculated one from the Open Quantum Materials Database", "space_group": "P3m1", "cell": {"a": 4.265, "c": 8.52}, "sites": [["Zr", "1a", 0, 0, 0], ["Zr", "1b", "1/3", "2/3", 0.4855], ["Ni", "1a", 0, 0, 0.3251], ["Pd", "1a", 0, 0, 0.6508], ["Pd", "1b", "1/3", "2/3", 0.1612], ["Pd", "1b", "1/3", "2/3", 0.8283], ["Al", "1c", "2/3", "1/3", 0.2552], ["Al", "1c", "2/3", "1/3", 0.7412]]}}, "values": {"formation_energy_eV_per_atom": -0.785, "energy_above_hull_meV_per_atom": 17, "cohesive_energy_eV_per_atom": 5.23, "band_gap_eV": 0.0, "states_at_fermi_level_per_eV_per_atom": 0.67, "unenhanced_sommerfeld_coefficient_mJ_per_K2_per_mol_of_atoms": 1.57, "density_g_per_cm3": 7.75, "volume_Å3_per_atom": 16.46, "magnetic_order": "none", "dimensions_of_bonding": 3, "is_polar": true, "nearest_neighbours_Å": {"Ni–Al": 2.51, "Pd–Al": 2.55, "Zr–Pd": 2.75, "Zr–Ni": 2.76}, "neighbours": {"Zr1": "1 Ni at 2.76 Å, 7 Pd (3 at 2.80, 3 at 2.85 and 1 at 2.97 Å) and 6 Al (3 at 3.27 and 3 at 3.30 Å)", "Zr2": "5 Pd (1 at 2.75, 3 at 2.82 and 1 at 2.92 Å), 3 Ni at 2.79 Å and 6 Al (3 at 3.12 and 3 at 3.27 Å)", "Ni": "3 Al at 2.51 Å, 4 Zr (1 at 2.76 and 3 at 2.79 Å) and 4 Pd (1 at 2.77 and 3 at 2.81 Å)", "Pd1": "3 Al at 2.56 Å, 1 Ni at 2.77 Å, 4 Zr (3 at 2.82 and 1 at 2.97 Å) and 3 Pd at 2.87 Å", "Pd2": "3 Al at 2.57 Å, 4 Zr (1 at 2.75 and 3 at 2.80 Å), 3 Ni at 2.81 Å and 1 Pd at 2.83 Å", "Pd3": "3 Al at 2.55 Å, 4 Pd (1 at 2.83 and 3 at 2.87 Å) and 4 Zr (3 at 2.85 and 1 at 2.92 Å)", "Al1": "3 Ni at 2.51 Å, 3 Pd at 2.57 Å and 6 Zr (3 at 3.12 and 3 at 3.27 Å)", "Al2": "6 Pd (3 at 2.55 and 3 at 2.56 Å) and 6 Zr (3 at 3.27 and 3 at 3.30 Å)"}, "lowest_mixture_of_other_formulas": [{"formula": "Zr6Pd16Al7", "space_group": "Fm-3m", "share_of_atoms": 0.572, "formation_energy_eV_per_atom": -0.877, "structure_is_by_analogy": true}, {"formula": "ZrNiAl", "space_group": "P-62m", "share_of_atoms": 0.296, "formation_energy_eV_per_atom": -0.677, "structure_is_from": "the Materials Project"}, {"formula": "ZrPd3", "space_group": "P6_3/mmc", "share_of_atoms": 0.079, "formation_energy_eV_per_atom": -0.847, "structure_is_from": "the Materials Project"}, {"formula": "Ni2ZrAl", "space_group": "P6_3/mmc", "share_of_atoms": 0.053, "formation_energy_eV_per_atom": -0.639, "structure_is_from": "OQMD"}], "energy_above_that_mixture_meV_per_atom": 17}, "notes_on_the_results": {"notes": ["The formation energy is relative to ω-Zr (lower in r²SCAN than its usual form), ferromagnetic fcc Ni, fcc Pd (ferromagnetic in r²SCAN, unlike the real metal; the moments lower that metal by about 10 meV per Pd atom) and fcc Al.", "No lower state came from starting with parallel or opposed spins."]}, "run_times": {"relaxation_and_ground_state": ["The learned potential PET-OMat, first guess at the structure, which DFT may not use (8 atoms): 7 s on 4 vCPUs (Intel Xeon).", "r²SCAN single point, 9 runs (8 atoms): from 11 s (500 k-points, light settings) to 23 s (882 k-points) on 4 vCPUs (AMD EPYC), summing to 2.4 min.", "r²SCAN single point, 4 runs (16 atoms, spin-polarised, light settings): from 14 s (225 k-points) to 35 s (250 k-points) on 16 vCPUs (AMD EPYC), summing to 94 s.", "r²SCAN relaxation (8 atoms, 375 k-points, 5 steps): 9 s on 16 vCPUs (AMD EPYC).", "r²SCAN single point with band energies (8 atoms, 405 k-points, bands at 212 k-points): 11 s on 16 vCPUs (AMD EPYC).", "Together these used 40 vCPU-minutes."]}}